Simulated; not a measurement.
{"formula": "MgIrCuZn", "space_group": "Pmmm", "property": "Mössbauer parameters", "of": {"nucleus": "193Ir"}, "method": {"name": "r²SCAN", "program": "dft", "known_error": "These runs use's own PAW data, which differ from the ground state's."}, "notes": ["Spin–orbit coupling is left out, which can move the gradients at and beside Ir. In our tests it moved some heavy elements' by next to nothing, and Bi's in Bi₂Se₃ by over half."], "structure": {"cell": {"a": 3.631, "b": 3.845, "c": 3.941}, "sites": [["Mg", "1a", 0, 0, 0], ["Ir", "1d", 0.5, 0, 0.5], ["Cu", "1f", 0.5, 0.5, 0], ["Zn", "1g", 0, 0.5, 0.5]], "relaxed_in": "r²SCAN", "starting_structure": "a calculated one from the Alexandria database"}, "values": {"sites": {"Ir": {"isomer_shift_mm_per_s": -0.49, "quadrupole_splitting_mm_per_s": 1.55, "Vzz_1e21_V_per_m2": 9.22, "asymmetry": 0.76, "Vzz_axis": "along a"}}}, "ground_state": {"method": "r²SCAN", "program": "dft", "energy_above_hull_meV_per_atom": 39, "magnetic_order": "none"}, "notes_on_the_results": {"notes": ["The parameters are for atoms at rest. Velocities are for the γ ray of 73 keV. The splitting has the sign of eQVzz, for the ground level's tabulated quadrupole moment Q of +751 mb (Stone, IAEA, INDC(NDS)-0833, 2021).", "By Löwdin's projections in the DFT code, Ir's d orbitals hold 8.66 electrons, and dxy + dx²−y² − (dxz + dyz)/2 − dz² is 0.00, with z along the axis of Vzz. These counts move charge from anions to cations, so they compare only between sites with like neighbours, and to about 0.03 electron. A positive imbalance makes Vzz more positive, but uneven p orbitals, which aren't counted, often outweigh it.", "The isomer shift is against Ir metal, from the density at the nucleus by a straight line that is fitted to the measured shifts of 7 sites. So few sites make the known error itself unsure, and five of them are complex ions, which we calculated in salts of our own choice."]}, "run_times": {"this_property": ["r²SCAN single point with electric field gradients (4 atoms, 17,600 k-points): 3.1 min on 4 vCPUs (Intel Xeon).", "r²SCAN single point with electric field gradients on a coarser k-mesh as a check (4 atoms, 7,072 k-points): 64 s on 4 vCPUs (Intel Xeon).", "r²SCAN single point (4 atoms, 3,744 k-points): 30 s on 4 vCPUs (AMD EPYC).", "Together these used 19 vCPU-minutes."]}}